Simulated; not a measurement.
{"formula": "InCr(BF4)F2", "space_group": "P1", "property": "lattice thermal conductivity", "of": {"temperature_K": 600}, "method": {"name": "the phonons' Boltzmann equation with three-phonon, four-phonon and isotope scattering but none by spins, and wave-like tunnelling between branches, on forces from r²SCAN+U", "program": "The DFT code, phono3py 4.13 and FourPhonon 1.3, with our own scripts for the force constants", "known_error": "In our tests near 300 K, some in PBEsol, crystals that were too anharmonic for this method or had imaginary modes came out at 0.3 to 4 times the measured value."}, "notes": ["The crystal is taken as perfectly ordered, and any mixing of its elements on one kind of site, as in a solid solution, would usually lower the conductivity, and greatly if their masses differ widely.", "The forces are those of the ferromagnetic state that was calculated, at 0 K. Heat that the spins carry is left out, and so is their scattering of phonons. That scattering would lower the lattice's part, above all where the spins are disordered. In our test at 300 K, MnF₂, MnO and MnTe, and NiO and Fe₂O₃ with a U, came out at 0.7 to 1.4 times their measured conductivities, but Cr₂O₃ at 3.4 times.", "An element's sites are numbered in the order in which the structure lists them.", "Wavevectors q are in the reciprocal axes of the conventional cell.", "The remaining notes are on the crystal's structure and ground state.", "In our tests on five chlorides and bromides, the gap in r²SCAN with a U was up to 1.5 eV too narrow. We have tested no fluoride, whose gap may be several eV too narrow.", "r²SCAN+U can choose the wrong magnetic order, or give one to a crystal that really has none."], "caution": "Some of these results are doubtful; see the notes after them.", "structure": {"cell": {"a": 4.822, "b": 5.489, "c": 5.922, "alpha": 96.1, "beta": 100.01, "gamma": 104.5}, "sites": [["In", "1a", 0, 0, 0], ["Cr", "1a", 0.2692, 0.7944, 0.6004], ["B", "1a", 0.6797, 0.3293, 0.461], ["F", "1a", 0.0164, 0.8353, 0.3279], ["F", "1a", 0.459, 0.4487, 0.4368], ["F", "1a", 0.5255, 0.7656, 0.8785], ["F", "1a", 0.5902, 0.1038, 0.5623], ["F", "1a", 0.7515, 0.2659, 0.2523], ["F", "1a", 0.9331, 0.4835, 0.6244]], "relaxed_in": "r²SCAN+U (U = 1 eV on Cr)", "starting_structure": "a calculated one from the Alexandria database"}, "values": {"conductivity_W_per_m_K": null}, "ground_state": {"method": "r²SCAN+U", "program": "dft", "energy_above_hull_meV_per_atom": 92, "magnetic_order": "ferromagnetic", "kind_of_order_is_decided_in_this_method": false}, "notes_on_the_results": {"notes": ["The conductivity isn't settled, since at 600 K the calculated widths of its phonons are on average 63.0% of their frequencies, counting none as over 100%, and we trust this perturbation theory only up to 8%. Without four-phonon scattering, whose calculated rates are unsure once they are so high, the mean width would be 23.0%. The fitted force constants give no imaginary phonon.", "The solution itself came to 1.36 W/(m K), as a mean over directions. That and the figures below may be far off, and count as no values. In our tests, crystals that were too anharmonic mostly came out at 0.4 to 0.9 times their measured conductivities, but CuI at 4 times. The force constants were fitted to the forces in 296 randomly displaced supercells, with Born charges found by perturbation theory with PBEsol+U, on the crystal as relaxed in that, with a U of 2.8 eV on Cr.", "By direction, the solution came to 1.34 W/(m K) along a, 1.18 along b and 1.67 along c, and its principal values are 1.01, 1.40 and 1.68. The lowest lies 23° from the normal to a and c.", "The heat capacity is 2.31 MJ/(m³ K). In displacements as large as classical thermal motion's, the cubic forces are 27% of the harmonic ones. The strongest bonds set that figure, which says little of a loosely held atom. Over all the modes, most of which carry little heat, the phonons' widths are on average 63.0% of their frequencies, and would be 23.0% without four-phonon scattering. Four-phonon collisions make 58% of the scattering of those that carry the heat.", "Half of the heat is carried by phonons below 207 cm⁻¹, and nine tenths below 532, in a spectrum that reaches 1177 and whose widest gap runs from 570 to 769. Half is carried by free paths of over 0.14 nm, in modes that hold 3.1% of the heat capacity. Half is carried by phonons that are faster than 2.2 km/s, and half by those that live longer than 0.07 ps. These medians follow whichever modes still carry the heat, so more scattering can raise them.", "By frequency, in steps of 100 cm⁻¹ from zero, the shares of the heat are 24, 24, 27, 7, 2 and 11%, with 5% above 600. By branch, counted from the lowest at each wavevector, the first 6 carry 16, 5, 1, 0, 1 and 0%, and the other 21 together 77%.", "These are the 8 modes with the largest shares of the heat on this mesh of 1,089 wavevectors, each with its number of equivalent wavevectors, its frequency, speed and lifetime, and their joint share: branch 1 at q = (−1/11, 1/11, 1/9), ×2, 2 cm⁻¹, 5.5 km/s, 1.6 ps, 11.3%; branch 1 at q = (1/11, −1/11, 0), ×2, 6 cm⁻¹, 2.2 km/s, 0.75 ps, 1.0%; branch 2 at q = (0, 0, 1/9), ×2, 12 cm⁻¹, 2.7 km/s, 0.34 ps, 0.7%; branch 23 at q = (0, 0, 1/9), ×2, 558 cm⁻¹, 7.6 km/s, 0.08 ps, 0.6%; branch 1 at q = (0, 1/11, 0), ×2, 8 cm⁻¹, 1.4 km/s, 1.0 ps, 0.5%; branch 22 at q = (1/11, 0, 0), ×2, 533 cm⁻¹, 7.5 km/s, 0.06 ps, 0.5%; branch 1 at q = (0, 0, 1/9), ×2, 9 cm⁻¹, 1.7 km/s, 0.53 ps, 0.4%; branch 25 at q = (0, 1/11, 0), ×2, 964 cm⁻¹, 13 km/s, 0.02 ps, 0.3%. The modes nearest Γ also stand for the longer waves that the mesh misses, so their shares, and those of the lowest frequencies, depend on the mesh. The four-phonon rates are sampled at random, so the lifetime and share of a mode that is scattered mostly that way can be far off.", "It would be 11% higher without four-phonon scattering, the same with one isotope of each element, and the same by relaxation times, which treat every collision as resisting the flow. Tunnelling between modes gives 97% of it, or 1.3 W/(m K), which is left out of the shares of the heat above. In grains of 100 nm, whose walls scatter every phonon, it is 1.36 W/(m K), or 100% as much. That includes 1.3 W/(m K) of tunnelling, which was calculated again with the walls' scattering added to the modes' widths. Of the heat in those grains, tunnelling aside, half is carried below 208 cm⁻¹ and nine tenths below 532, and the lowest three branches carry 21%. With tunnelling, the conductivity within such a grain is 1.34 W/(m K) along a, 1.18 along b and 1.67 along c. Tunnelling isn't calculated again for the mean values without four-phonon scattering and with one isotope of each element, but is held at 1.3 W/(m K).", "By the fitted force constants, the lowest optical mode at Γ is 55 cm⁻¹, with 92% of its kinetic energy on F (42% on F4 and 33% on F2); and the lowest mode of the waves that double the cell, at q = (0, 1/2, 1/2), is 12 cm⁻¹, with 47% of its kinetic energy on In and 44% on F. Under 40 cm⁻¹ the fit can be off by tens of cm⁻¹, and can hide a weak instability. A mode can be low because its atoms are heavy, so these shares needn't show which atom is held most loosely.", "At 600 K its phonons are strongly damped. Heat then also shifts their frequencies, which is left out, and can change the value by a third or more. The widths and the four-phonon share may be too high, and the conductivity too low, since the crystal has stiff bonds, with phonons up to 1177 cm⁻¹, and where such bonds swing, as in a molecular ion, this method can overstate four-phonon scattering.", "In its harmonic spectrum, by frozen waves, a mode at Γ or on the zone's boundary is too soft, beside the calculation's noise, to be sure of its frequency or that it's real.", "The remaining notes are on the crystal's structure and ground state.", "The lowest calculated mixture of competing phases rests on the fitted energy of Cr, with which that metal's compounds are usually off by 0.1 eV for each of its atoms, and seldom by over 0.3. Alloys and other metal-rich compounds of Cr are left out in r²SCAN+U, and one of them might lower the mixture.", "The magnetic order is undecided, since the lowest states are too close to rank with confidence.", "The gap depends on the order: in r²SCAN+U and on the same k-points, another state, with opposed spins and no net moment, has a gap that is 0.15 eV wider."]}, "run_times": {"this_property": ["Drawing of randomly displaced supercells: 2 s on 4 vCPUs (AMD EPYC).", "r²SCAN+U single point, 166 runs (spin-polarised): from 7 s (45 atoms, 4 k-points) to 27 s (45 atoms, 12 k-points) on 16 vCPUs, summing to 38 min.", "r²SCAN+U single point, 134 runs (spin-polarised): from 15 s (27 atoms, 4 k-points) to 36 s (36 atoms, 6 k-points) on 4 vCPUs (AMD EPYC), summing to 54 min.", "PBEsol+U single point, 4 runs (9 atoms, spin-polarised): from 9 s (36 k-points, light settings) to 14 s (72 k-points) on 4 vCPUs (AMD EPYC), summing to 47 s.", "PBEsol+U single point (9 atoms, 280 k-points, spin-polarised): 17 s on 16 vCPUs (AMD EPYC).", "PBEsol+U search for the lowest filling of the orbitals, 2 runs (9 atoms, 18 k-points, spin-polarised, light settings): 7 to 9 s each on 4 vCPUs (AMD EPYC).", "PBEsol+U relaxation (9 atoms, 72 k-points, spin-polarised, 10 steps): 20 s on 16 vCPUs (AMD EPYC).", "PBEsol+U single point with band energies, 3 runs (9 atoms, 280 k-points, spin-polarised): from 12 s (bands at 74 k-points) to 22 s (bands at 241 k-points) on 16 vCPUs (AMD EPYC), summing to 49 s.", "PBEsol+U DFPT permittivity and Born charges with their ground state (9 atoms, 96 k-points, further k-points of its own for the field's response, spin-polarised): 27 s on 16 vCPUs (AMD EPYC).", "phono3py and FourPhonon, phonon Boltzmann transport with three-phonon scattering and randomly sampled four-phonon processes, after a fit of force constants to given forces (9 atoms, 1,089 three-phonon q-points): 14 min on 16 vCPUs (AMD EPYC).", "Together these used 18 vCPU-hours."]}}